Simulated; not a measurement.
{"formula": "Mg5IrAu", "space_group": "P4/mmm", "property": "orbital make-up of the electronic states", "method": {"name": "r²SCAN, with Löwdin's projections of the states", "program": "our DFT code", "known_error": "In our tests on 61 crystals, our DFT code and VASP agreed within 0.05 eV on a centre and 1 point on a share nine times in ten, but another choice of orbitals often changes a share by 10 to 60% of itself, and typically moves a centre by 0.1 eV, or by 0.3 for an early metal's d and 0.7 for a metal's p."}, "notes": ["Our DFT code projects the states on free atoms' orbitals, made orthogonal by Löwdin's method, and our own script averages over energy, so counts and shares are approximate.", "A shell's centre is the mean energy of the middle 80% of its filled states, over all its element's atoms, and its marks are the means around their 10% and 90% points. Its count includes its share of the bonds, so a formally empty shell has one too.", "Energies are from the Fermi level, and states are counted down to −12 eV. A shell may have gaps between its marks, so its centre is a mean and needn't be a level. Weight in a distant band can pull a mark far out, and the centre too.", "Densities of states are of both spins, and are converged to about 5%, except beside narrow peaks and in dips. Those at the Fermi level are averaged over about 0.1 eV, so beside a steep edge they take in its tail.", "These states are calculated without spin–orbit coupling, which would split Au 5d and Ir 5d."], "caution": "Some of these results are doubtful; see the notes after them.", "values": {"filled_shells": {"Ir 5d": {"electrons_per_atom": 8.9, "centre_eV": -2.27, "lower_mark_eV": -3.1, "upper_mark_eV": -1.4}, "Au 5d": {"electrons_per_atom": 9.8, "centre_eV": -5.07, "lower_mark_eV": -5.5, "upper_mark_eV": -4.4}}, "states_at_the_fermi_level_per_eV_per_atom": 0.35, "mean_states_per_eV_per_atom_in_ranges_from_the_fermi_level": {"−1.5 to 0 eV": 0.32, "−0.3 to 0 eV": 0.37, "0 to 0.3 eV": 0.34, "0 to 1.5 eV": 0.35}, "shares_at_the_fermi_level_percent": {"Ir 5d": 15, "Au 5d": 2, "the rest": 83}, "states_at_the_fermi_level_per_eV_per_atom_of_its_element": {"Ir 5d": 0.38, "Au 5d": 0.038}}, "structure": {"cell": {"a": 4.555, "c": 6.444}, "sites": [["Mg", "1a", 0, 0, 0], ["Mg", "4i", 0, 0.5, 0.2819], ["Ir", "1b", 0, 0, 0.5], ["Au", "1c", 0.5, 0.5, 0]], "relaxed_in": "r²SCAN", "starting_structure": "a calculated one from the Alexandria database"}, "ground_state": {"method": "r²SCAN", "program": "our DFT code", "energy_above_hull_meV_per_atom": 51, "magnetic_order": "none"}, "notes_on_the_results": {"notes": ["Within 1.5 eV of the Fermi level the density of states, per eV and atom and averaged over about 0.1 eV, is highest (0.40) at +0.60 eV. Within 1.5 eV of the Fermi level it is lowest (0.28) at −0.60 eV.", "The rest of the states lies in shells that aren't named, such as most elements' outer s, or in no orbital, as between the atoms. At the Fermi level it is so large that the named shells are a poor description. Most metals' empty p shells aren't projected on, so their neighbours' counts and shares take in part of that weight."]}, "run_times": {"this_property": ["Our DFT code, r²SCAN single point with density of states (7 atoms, 384 k-points, 2,250-point k-mesh for the density of states): 29 s on 4 vCPUs (AMD EPYC)."]}}